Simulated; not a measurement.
{"formula": "CaScBi2", "space_group": "R-3m", "property": "electric field gradients and quadrupole couplings", "method": {"name": "r²SCAN+rVV10", "program": "dft", "known_error": "In our tests on 74 crystals, 83 quadrupole couplings of various elements lay typically 10% from the measured ones, and within 25% four times in five, though small ones can be far off."}, "notes": ["The gradients are for atoms at rest. Vzz is the tensor's principal value of largest size. A coupling is the size of eQVzz/h, for the isotope's tabulated quadrupole moment Q (Stone, IAEA, INDC(NDS)-0833, 2021, and for Bi arXiv:2503.19488). The gradients are calculated with harder PAW data than usual, which can change the gradients at elements other than Bi by about a tenth.", "Spin–orbit coupling is left out, which can move the gradients at and beside Bi. In our tests it moved some heavy elements' by next to nothing, and Bi's in Bi₂Se₃ by over half."], "caution": "Some of these results are doubtful; see the notes after them.", "structure": {"cell": {"a": 4.324, "c": 22.223}, "sites": [["Ca", "3a", 0, 0, 0], ["Sc", "3b", 0, 0, 0.5], ["Bi", "6c", 0, 0, 0.2415]], "relaxed_in": "r²SCAN+rVV10", "starting_structure": "a calculated one from the Alexandria database"}, "values": {"sites": {"Ca": {"Vzz_1e21_V_per_m2": -0.1, "asymmetry": 0.0, "isotope": "43Ca", "quadrupole_coupling_size_MHz": 0.099, "highest_NQR_line_MHz": 0.021}, "Sc": {"Vzz_1e21_V_per_m2": -0.11, "asymmetry": 0.0, "isotope": "45Sc", "quadrupole_coupling_size_MHz": 0.562, "highest_NQR_line_MHz": 0.121}, "Bi": {"Vzz_1e21_V_per_m2": -6.58, "asymmetry": 0.0, "Vzz_axis": "along c", "isotope": "209Bi", "quadrupole_coupling_size_MHz": 67.1, "highest_NQR_line_MHz": 11.2}}}, "ground_state": {"method": "r²SCAN+rVV10", "program": "dft", "energy_above_hull_meV_per_atom": 71, "magnetic_order": "none"}, "notes_on_the_results": {"notes": ["By Löwdin's projections, Bi's p orbital along the axis of Vzz holds 1.35 electrons, and the two across it 1.31 each on average. These counts move charge from anions to cations, so they compare only between sites with like neighbours, and to about 0.03 electron. In our tests an imbalance of under 0.2 electron followed the gradient poorly.", "At Ca and Sc, a coarser mesh of k-points may change the gradient by up to a quarter, or by 0.04 × 10²¹ V/m² where it is small."]}, "run_times": {"this_property": ["r²SCAN+rVV10 single point with electric field gradients, 2 runs (4 atoms, 800 eV cutoff): 24 s (4,000 k-points) and 28 s (8,788 k-points) on 16 vCPUs.", "r²SCAN+rVV10 single point (4 atoms, 2,025 k-points): 28 s on 4 vCPUs (Intel Xeon).", "Together these used 16 vCPU-minutes."]}}